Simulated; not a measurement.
{"formula": "Tl3La2NpSe6", "space_group": "C2/m", "property": "refractive index and optical absorption", "method": {"name": "r²SCAN+rVV10 by independent particles, moved to HSE06's gap, without excitons, local fields, phonons or spin–orbit coupling", "program": "dft", "known_error": "We have no test on magnets, and in our tests on 54 other crystals with direct gaps over 1.2 eV, it missed the refractive index measured below the gap by 3% on average."}, "notes": ["Spin–orbit coupling, which is left out, splits a partly filled f shell, and may change the gap and this spectrum markedly.", "The onsets share the error of HSE06's gap. We have no test on such magnets, and in our tests on four magnetic dioxides of actinides HSE06 missed the measured gap by 0.3 eV on average.", "The remaining notes are on the crystal's structure and ground state.", "A partly filled 5f shell has several states in r²SCAN, and a calculation can end in one that is up to 0.1 eV per atom above the lowest, with another gap and another ranking of the magnetic orders.", "The ground state's moments on neptunium are the spins alone, without the orbital moments that spin–orbit coupling brings. The real moments on neptunium, and their order, may be quite different, or they may vanish.", "r²SCAN puts the filled 5f levels of neptunium too high and the empty ones too low, so the real gap may be much wider than r²SCAN's.", "With spin–orbit coupling a gap in r²SCAN+rVV10 is usually too narrow, so it needn't be nearer the real one than the gap without.", "r²SCAN+rVV10 can choose the wrong magnetic order, or give one to a crystal that really has none."], "caution": "The crystal's structure or ground state is in some doubt; see the notes after the results.", "structure": {"cell": {"a": 7.532, "b": 13.044, "c": 8.011, "beta": 108.26}, "sites": [["Tl", "2a", 0, 0, 0], ["Tl", "4g", 0, 0.3327, 0], ["La", "4h", 0, 0.1666, 0.5], ["Np", "2d", 0, 0.5, 0.5], ["Se", "4i", 0.2443, 0, 0.7145], ["Se", "8j", 0.2345, 0.3364, 0.7126]], "relaxed_in": "r²SCAN+rVV10", "starting_structure": "a calculated one from the Alexandria database"}, "values": {"refractive_index_at_long_wavelengths": 2.71, "electronic_permittivity": 7.37, "refractive_index_at_589_nm": 3.17, "refractive_index_at_589_nm_by_polarisation": {"perpendicular to the ab plane": 2.92, "along a": 3.26, "along b": 3.32}, "birefringence_at_long_wavelengths": 0.061, "birefringence_at_589_nm": 0.392, "abbe_number": null, "onset_of_direct_absorption_at_1_per_μm_eV": 2.15, "onset_above_band_gap_eV": 0.03, "onset_of_direct_absorption_at_10_per_μm_eV": 2.36, "direct_absorption_at_589_nm_per_μm": 0, "efficiency_of_an_ideal_solar_cell_0.5_μm_thick_by_direct_absorption_percent": 19.4}, "ground_state": {"method": "r²SCAN+rVV10", "program": "dft", "energy_above_hull_meV_per_atom": 0, "magnetic_order": "antiferromagnetic"}, "notes_on_the_results": {"notes": ["Every transition is moved up by 0.47 eV, which makes the least direct gap 2.13 eV, as in HSE06. That is also its band gap, to within 0.02 eV. The spectrum's run in the DFT code moved the transitions up by 0.35 eV, and our own script moved them from there to HSE06's direct gap, keeping their dipoles and finding the change in ε₁ by the Kramers–Kronig relation.", "The transition across r²SCAN+rVV10's least direct gap is weak: its Kane energy 2|p|²/m is 0.25 eV, as a mean over polarisations. The first transition at that point whose mean Kane energy is 1 eV or more lies 0.68 eV higher.", "Some polarisation reaches 1 per μm at 2.13 eV, and at 2.39 eV all of them do, a spread of 0.26 eV. The first polarisation lies along b and the last perpendicular to the ab plane, 90° apart.", "Up to 9 eV, the mean ε₂, smoothed by 0.1 eV, has peaks of 2.6 at 2.4 eV and 14 at 4.8 eV.", "The mean index rises by 0.0021 from 656 to 486 nm, for an Abbe number of 1016.1, which doesn't count, since the crystal absorbs at or near those wavelengths.", "The mean indices, the absorption, its onsets and the efficiency are from n and k averaged over the three principal polarisations, whose permittivities are the eigenvalues of the complex tensor. The electronic permittivity is the mean of those eigenvalues in the static limit, and so needn't be the mean index squared.", "Sunlight (AM1.5G) offers 12.1 mA/cm² above the band gap of 2.12 eV, of which a film 500 nm thick on a mirror, with no reflection at its front, absorbs 11.6. With only the radiative loss of a perfect absorber with that gap, a film's efficiency would be 19.4%.", "In a magnet one shift for all transitions is crude, and those within an ion's own shell, which colour many such crystals, are missing. With Tl and Np, spin–orbit coupling could lower the edge by anything from almost nothing to about 1.2 eV, and no value from this spectrum is corrected for that. If p, d or f levels of Tl and Np form a band edge, spin–orbit coupling mixes them, which can brighten a weak or forbidden transition, though not one that parity forbids, and can shrink the spread between polarisations. r²SCAN+rVV10 misplaces the f levels of La and Np, so the transitions from or to them are unreliable.", "The HSE06 gap to which the spectrum is moved is itself unsure. Another state of the electrons lies only 0.2 meV per atom above the one that is taken, and has a gap of about 2.0 eV, so the shift hangs on a very small difference in energy.", "The remaining notes are on the crystal's structure and ground state.", "The spins lie 7.5 Å or more apart and hardly couple, so they would be paramagnetic at all but the lowest temperatures.", "The ground state's band edges weren't searched for again with spin–orbit coupling, so its gap with that may be too wide."]}, "run_times": {"this_property": ["HSE06 single point with band energies, 2 runs (24 atoms, 12 k-points, bands at 4 k-points, spin-polarised): 15 to 27 min each on 32 vCPUs (Intel Xeon).", "PBEsol+U single point, 2 runs (24 atoms, 4 k-points, spin-polarised): 46 s to 3.1 min each on 4 vCPUs (Intel Xeon).", "PBEsol+U search for the lowest filling of the orbitals (24 atoms, 4 k-points, spin-polarised, light settings): 7.3 min on 4 vCPUs (Intel Xeon).", "r²SCAN+rVV10 single point with independent-particle optics, 2 runs (24 atoms, 72 k-points, spin-polarised): 7.4 min (1 k-point for the optics, 118 empty bands) and 2.3 h (202 empty bands, k·p interpolation between the k-points) on 16 vCPUs (Intel Xeon).", "Together these used 62 vCPU-hours.", "Of these, the runs added for an absorption spectrum (methods run: r²SCAN+rVV10) used 39 vCPU-hours.", "A calculation may also rest on runs that weren't added for it."]}}